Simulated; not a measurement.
{"material": "amorphous Ti₆₅Bi₂₀Pb₁₅ oxide", "nominal_atomic_percent": {"Bi": 7.27, "O": 63.64, "Pb": 5.45, "Ti": 23.64}, "how_its_cells_were_made": "The learned potential PET-MAD-S 1.6 cooled 6 melts of about 101 atoms (starting temperature 2900 to 3600 K) at 63 to 80 K/ps, with its pressure corrected to DFT's, to 45% of their starting temperature, and then to 300 K in a few ps. VASP, in r²SCAN+rVV10 without spin, then relaxed each glass's atoms and volume at 0 K. Springs kept the hot anions from pairing. So fast a quench leaves more disorder than a real glass has, and the composition may really crystallise or unmix.", "cell": "Number 3 of 6. One cell's values scatter about the glass's.", "atoms_in_the_cell": {"Bi": 8, "O": 63, "Pb": 5, "Ti": 23}, "structure": {"method": "A learned potential's quench, last relaxed in r²SCAN+rVV10 by our DFT code.", "cubic_cell_side_angstrom": 10.979, "positions_angstrom": {"Bi": [[5.75, 3.11, 3.64], [3.49, 8.21, 9.88], [0.42, 8.06, 8.08], [7.2, 10.23, 5.35], [3.92, 3.3, 9.57], [6.62, 0.7, 0.59], [9.17, 5.38, 8.3], [0.3, 6.1, 4.37]], "O": [[5.38, 7.81, 8.83], [5.06, 6.92, 2.92], [6.6, 10.97, 7.45], [7.7, 6.3, 10.33], [3.04, 3.06, 0.44], [3.46, 10.42, 9.48], [3.73, 7.32, 5.55], [4.41, 5.62, 7.54], [5.44, 1.47, 2.34], [5.22, 1.56, 9.85], [9.08, 10.25, 7.23], [2.07, 1.94, 6.23], [10.87, 6.66, 9.72], [0.93, 4.86, 0.84], [4.3, 4.53, 2.66], [4.63, 1.74, 7.37], [8.8, 2.13, 3.71], [2.94, 4.71, 5.28], [1.02, 1.3, 3.96], [0.98, 6.45, 6.33], [1.03, 0.8, 0.15], [1.06, 9.4, 9.61], [5.9, 8.59, 5.99], [2.44, 7.36, 8.2], [10.01, 10.77, 4.76], [2.1, 4.24, 7.81], [5.6, 4.5, 10.9], [3.38, 5.86, 0.59], [5.58, 5.23, 4.98], [8.31, 8.57, 9.17], [5.34, 0.17, 4.84], [10.29, 2.13, 6.36], [0.22, 0.85, 8.37], [2.91, 10.6, 4.67], [7.16, 8.77, 3.53], [8.55, 10.96, 2.04], [4.45, 9.14, 3.52], [7.98, 3.84, 9.34], [3.98, 10.3, 6.93], [8.59, 0.38, 9.94], [6.92, 5.37, 1.9], [9.28, 4.92, 6.2], [9.33, 4.71, 0.78], [2.01, 3.04, 2.7], [0.32, 10.6, 2.44], [3.93, 2.28, 4.51], [1.14, 8.54, 4.05], [5.29, 10.15, 1.56], [7.08, 6.15, 7.29], [7.51, 2.92, 5.71], [2.18, 6.06, 3.18], [6.2, 10.09, 9.75], [10.49, 2.17, 1.86], [0.88, 10.12, 6.35], [7.69, 2.86, 1.14], [9.13, 4.56, 3.62], [2.27, 1.95, 8.96], [10.67, 3.68, 8.53], [5.39, 7.52, 0.51], [7.51, 8.7, 0.86], [2.9, 0.35, 2.07], [0.45, 3.96, 4.79], [10.78, 7.36, 1.61]], "Pb": [[9.9, 2.25, 10.24], [6.28, 3.75, 7.33], [2.01, 8.07, 2.06], [9.77, 9.47, 0.63], [7.51, 6.27, 4.05]], "Ti": [[2.63, 5.67, 6.92], [4.03, 5.87, 4.21], [4.15, 9.14, 5.37], [5.14, 5.81, 1.29], [5.97, 8.55, 2.21], [4.37, 0.05, 3.04], [10.64, 6.01, 0.43], [1.92, 2.93, 4.57], [1.39, 1.33, 1.99], [5.56, 7.0, 7.17], [2.58, 4.44, 1.5], [7.86, 10.29, 8.72], [0.98, 2.68, 7.74], [5.02, 0.17, 8.55], [3.75, 1.02, 5.98], [6.93, 7.94, 10.27], [1.64, 0.21, 9.57], [10.43, 0.27, 6.65], [9.23, 3.34, 5.3], [9.78, 0.66, 3.08], [7.42, 4.56, 0.08], [9.12, 3.37, 2.22], [1.01, 10.27, 4.46]]}}, "density": {"method": "The volume that VASP's r²SCAN+rVV10 gave after the learned potential's quench.", "known_error": "It was 4% from the measured density (root mean square) in 45 oxide glasses and dense films.", "g_per_cm3": 6.04}, "thermal_conductivity": {"method": "Calculated by the harmonic theory of Allen and Feldman, in r²SCAN+rVV10 without spin, by our plane-wave PAW DFT code. That relaxed the cell's atoms again at its volume, to 0.003 eV/Å, and found its force constants by perturbation theory, at 500 eV and Γ. They were interpolated to 4×4×4 wavevectors, with the long-ranged forces of the Born charges. A mode's diffusivity sums its couplings to the others by the heat flux, and we gave that sum's delta function a Gaussian's standard deviation of 1.1 meV, which is four spacings of the lower half of the modes. The modes have Bose–Einstein statistics, and the structure is frozen at every temperature. Anharmonicity, the long free paths of sound waves, any electrons' heat and a film's interfaces are left out.", "known_error": "It usually reads low, and it failed its check on films. For about 55 bulk oxide glasses at room temperature, it gave a median 0.8 of the measured value, and 0.65 to 1.1 for eight in ten. About a quarter of those were measured as diffusivities, which we multiplied by our own heat capacities. For 19 oxide and nitride films the median was 0.8 too, but that range was 0.5 to 1.6, and it predicted the changes between one laboratory's films no better than assuming none. In–Zn and In–Ga–Zn oxides read 0.45 to 0.75, and no oxide of Hf or Zr could be checked. Other temperatures are nearly unchecked, and the cold values can be much lower still, as Si₃N₄'s was at 100 K.", "cautions": ["Some of these results are doubtful; see the notes after them."], "at_300_k_w_per_m_k": 0.785, "along_x_y_and_z_at_300_k_w_per_m_k": [0.749, 0.787, 0.818], "by_temperature_w_per_m_k": {"100 K": 0.378, "150 K": 0.533, "200 K": 0.646, "250 K": 0.727, "300 K": 0.785, "400 K": 0.857, "500 K": 0.897, "600 K": 0.921}, "notes_on_the_results": {"cautions": ["In this cell, some interpolated modes away from Γ are imaginary, and are left out."]}}, "dielectric_response": {"method": "Perturbation theory in r²SCAN+rVV10 by our DFT code, on a shifted 2×2×2 mesh, with the ions' part from the harmonic modes at Γ. One soft mode can dominate that part in a cell.", "known_error": "These weren't themselves checked against measurements. In 356 oxide cells both constants were a median 2% above those of a method in VASP, whose static constant erred by about 25% against measured oxides. That one was 1.6 to 1.8 times too high for five of nine films with much La or Zr, and only 0.4 to 0.6 of the four highest measured constants, those of Nb₂O₅, SrTa₂O₆, LaLuO₃ and a bismuth borate.", "electronic_dielectric_constant": 5.54, "static_dielectric_constant": 35.7, "mean_born_charges_e": {"Bi": 4.59, "O": -2.71, "Pb": 3.27, "Ti": 5.11}}, "run_times": ["r²SCAN+rVV10 relaxation, perturbation theory with a field and Allen–Feldman sums in our DFT code (99 atoms): 676 s on 16 vCPUs (AMD EPYC)."]}